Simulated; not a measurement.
{"material": "amorphous Ta₆₉Zr₃₁ oxide", "nominal_atomic_percent": {"O": 70.1, "Ta": 20.63, "Zr": 9.27}, "how_its_cells_were_made": "The learned potential PET-MAD-S 1.6 cooled 6 melts of about 97 atoms (starting temperature 4100 to 4500 K) at 91 to 99 K/ps, with its pressure corrected to DFT's, to 45% of their starting temperature, and then to 300 K in a few ps. VASP, in r²SCAN+rVV10 without spin, then relaxed each glass's atoms and volume at 0 K. Springs kept the hot anions from pairing. So fast a quench leaves more disorder than a real glass has, and the composition may really crystallise or unmix.", "cell": "Number 4 of 6. One cell's values scatter about the glass's.", "atoms_in_the_cell": {"O": 68, "Ta": 20, "Zr": 9}, "structure": {"method": "A learned potential's quench, last relaxed in r²SCAN+rVV10 by our DFT code.", "cubic_cell_side_angstrom": 11.104, "positions_angstrom": {"O": [[10.98, 10.49, 7.92], [3.71, 4.84, 9.98], [1.25, 8.05, 10.89], [1.74, 1.24, 8.35], [10.35, 4.14, 2.11], [1.81, 10.46, 10.27], [2.23, 8.6, 2.76], [10.25, 8.54, 9.66], [0.71, 3.0, 0.21], [10.43, 5.75, 9.1], [10.87, 10.02, 1.9], [7.49, 3.49, 6.59], [4.37, 7.65, 9.34], [6.13, 4.12, 0.36], [5.53, 10.3, 3.98], [1.21, 4.11, 8.52], [6.58, 0.27, 6.43], [2.91, 5.95, 1.33], [3.47, 6.12, 3.99], [6.91, 8.64, 9.34], [7.55, 7.99, 3.78], [2.01, 7.12, 8.64], [1.75, 3.12, 3.33], [9.08, 4.09, 10.86], [8.14, 1.5, 0.18], [9.04, 1.26, 7.09], [0.68, 0.55, 3.93], [5.42, 9.22, 7.25], [0.09, 7.81, 7.05], [8.18, 5.7, 2.25], [8.95, 1.2, 4.53], [3.47, 1.81, 10.11], [6.4, 2.25, 4.42], [7.12, 5.12, 8.93], [0.8, 5.51, 11.05], [5.61, 1.63, 1.13], [5.44, 6.3, 7.04], [10.33, 2.32, 9.17], [8.63, 6.76, 10.87], [10.06, 9.56, 4.63], [0.64, 1.87, 6.23], [10.15, 1.4, 2.04], [8.46, 9.3, 6.93], [4.03, 0.75, 7.44], [4.15, 1.95, 3.37], [5.39, 7.61, 2.72], [6.32, 9.6, 0.97], [3.08, 3.37, 5.99], [6.97, 5.54, 4.96], [7.69, 2.93, 2.39], [5.9, 2.31, 9.65], [3.82, 8.21, 0.62], [7.51, 0.11, 9.17], [10.46, 7.25, 1.53], [8.19, 10.51, 2.76], [8.48, 6.53, 6.9], [2.91, 0.54, 5.15], [9.79, 6.59, 4.46], [5.54, 4.68, 2.88], [2.43, 0.31, 1.8], [2.59, 6.08, 6.45], [2.81, 9.62, 8.06], [4.93, 10.59, 10.03], [6.18, 6.75, 0.17], [0.99, 5.62, 3.13], [3.68, 8.69, 5.56], [3.46, 3.42, 1.24], [0.4, 4.89, 5.78]], "Ta": [[2.33, 1.29, 3.34], [3.24, 0.12, 9.25], [4.43, 3.33, 10.76], [3.49, 7.27, 2.56], [9.13, 2.7, 1.31], [10.77, 1.19, 7.72], [7.66, 1.73, 5.77], [5.6, 8.4, 10.68], [7.08, 5.38, 6.94], [6.73, 9.44, 2.85], [10.2, 5.94, 2.8], [11.06, 3.94, 9.87], [10.46, 7.02, 10.66], [7.45, 5.27, 10.71], [5.71, 2.79, 2.74], [2.52, 1.75, 6.63], [6.49, 0.9, 10.62], [10.06, 11.01, 3.42], [6.72, 6.18, 3.3], [7.08, 9.92, 7.9]], "Zr": [[4.58, 10.4, 5.78], [2.89, 6.72, 10.48], [0.95, 9.01, 8.78], [1.49, 9.67, 1.18], [0.78, 5.85, 7.44], [1.57, 4.25, 1.57], [2.12, 4.84, 4.86], [9.62, 8.05, 5.86], [3.85, 7.58, 7.24]]}}, "density": {"method": "The volume that VASP's r²SCAN+rVV10 gave after the learned potential's quench.", "known_error": "It was 4% from the measured density (root mean square) in 45 oxide glasses and dense films.", "g_per_cm3": 6.71}, "thermal_conductivity": {"method": "Calculated by the harmonic theory of Allen and Feldman, in r²SCAN+rVV10 without spin, by our plane-wave PAW DFT code. That relaxed the cell's atoms again at its volume, to 0.003 eV/Å, and found its force constants by perturbation theory, at 500 eV and Γ. They were interpolated to 4×4×4 wavevectors, with the long-ranged forces of the Born charges. A mode's diffusivity sums its couplings to the others by the heat flux, and we gave that sum's delta function a Gaussian's standard deviation of 1.1 meV, which is four spacings of the lower half of the modes. The modes have Bose–Einstein statistics, and the structure is frozen at every temperature. Anharmonicity, the long free paths of sound waves, any electrons' heat and a film's interfaces are left out.", "known_error": "It usually reads low, and it failed its check on films. For about 55 bulk oxide glasses at room temperature, it gave a median 0.8 of the measured value, and 0.65 to 1.1 for eight in ten. About a quarter of those were measured as diffusivities, which we multiplied by our own heat capacities. For 19 oxide and nitride films the median was 0.8 too, but that range was 0.5 to 1.6, and it predicted the changes between one laboratory's films no better than assuming none. In–Zn and In–Ga–Zn oxides read 0.45 to 0.75, and no oxide of Hf or Zr could be checked. Other temperatures are nearly unchecked, and the cold values can be much lower still, as Si₃N₄'s was at 100 K.", "cautions": ["Some of these results are doubtful; see the notes after them."], "at_300_k_w_per_m_k": 0.73, "along_x_y_and_z_at_300_k_w_per_m_k": [0.719, 0.747, 0.723], "by_temperature_w_per_m_k": {"100 K": 0.4, "150 K": 0.528, "200 K": 0.618, "250 K": 0.682, "300 K": 0.73, "400 K": 0.791, "500 K": 0.827, "600 K": 0.85}, "notes_on_the_results": {"cautions": ["In this cell, some interpolated modes away from Γ are imaginary, and are left out."]}}, "dielectric_response": {"method": "Perturbation theory in r²SCAN+rVV10 by our DFT code, on a shifted 2×2×2 mesh, with the ions' part from the harmonic modes at Γ. One soft mode can dominate that part in a cell.", "known_error": "These weren't themselves checked against measurements. In 356 oxide cells both constants were a median 2% above those of a method in VASP, whose static constant erred by about 25% against measured oxides. That one was 1.6 to 1.8 times too high for five of nine films with much La or Zr, and only 0.4 to 0.6 of the four highest measured constants, those of Nb₂O₅, SrTa₂O₆, LaLuO₃ and a bismuth borate.", "electronic_dielectric_constant": 4.2, "static_dielectric_constant": 19.7, "mean_born_charges_e": {"O": -2.48, "Ta": 6.03, "Zr": 5.35}}, "run_times": ["r²SCAN+rVV10 relaxation, perturbation theory with a field and Allen–Feldman sums in our DFT code (97 atoms): 385 s on 16 vCPUs (AMD EPYC)."]}